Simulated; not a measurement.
{"formula": "BaCaZnF6", "space_group": "Imma", "property": "effective masses", "method": {"name": "r²SCAN without spin–orbit coupling or phonons, as the bare bands' conductivity masses, averaged over each edge's carriers at 300 K", "program": "The DFT code and BoltzTraP2 26.3.1", "known_error": "In our tests against HSE06 with spin–orbit coupling, r²SCAN's mean masses were 8% off for the electrons of 12 semiconductors and 13% off for the holes of nine, which were mostly too light."}, "notes": ["A carrier's mass is the harmonic mean over directions.", "The distance to the next band is the least at one k-point, among the states within 0.1 eV of the edge.", "Values are capped at 50 mₑ. A heavier mass is only rough, and the interpolation's noise can make it far too light.", "Coordinates of k are in the reciprocal axes of the conventional cell.", "The remaining notes are on the crystal's structure and ground state.", "The gap of a halide in r²SCAN is typically 25 to 35% too narrow, by our tests."], "values": {"electron_mass_mₑ": 0.55, "electron_masses_by_direction_mₑ": {"along a": 0.5, "along c": 0.55, "along b": 0.6}, "electron_density_of_states_mass_mₑ": 0.54, "effective_density_of_conduction_states_at_300_K_per_cm3": 1e+19, "conduction_bottom_at": "Γ", "distance_to_the_next_conduction_band_eV": 1.28, "hole_mass_mₑ": 2.2, "hole_masses_by_direction_mₑ": {"along c": 1.1, "along b": 2.1, "along a": "over 50"}, "hole_density_of_states_mass_mₑ": 5.3, "effective_density_of_valence_states_at_300_K_per_cm3": 3.1e+20, "valence_top_at": "zone-boundary point k = (0, 0, 1)", "distance_to_the_next_valence_band_eV": 0.29}, "structure": {"cell": {"a": 7.146, "b": 7.309, "c": 10.106}, "sites": [["Ba", "4e", 0, 0.25, 0.5859], ["Ca", "4a", 0, 0, 0], ["Zn", "4c", 0.25, 0.25, 0.25], ["F", "4e", 0, 0.25, 0.1511], ["F", "4e", 0, 0.25, 0.8663], ["F", "16j", 0.201, 0.0568, 0.3845]], "relaxed_in": "r²SCAN", "starting_structure": "a calculated one from the Alexandria database"}, "ground_state": {"method": "r²SCAN", "program": "dft", "energy_above_hull_meV_per_atom": 61, "magnetic_order": "none"}, "notes_on_the_results": {"notes": ["Holes, whose edge lies at the zone-boundary point k = (0, 0, 1): 1.12 mₑ along c, 2.14 along b and 220 along a, with a harmonic mean of 2.20. Their density-of-states mass, with all bands and valleys, is 5.30 mₑ. At the edge's own wavevector, the next band lies 0.56 eV lower. Among the states within 0.1 eV of the edge, that vertical distance falls to about 0.29 eV."]}, "run_times": {"this_property": ["r²SCAN single point with band energies (18 atoms, 48 k-points, bands at 38 k-points): 21 s on 4 vCPUs (AMD EPYC).", "r²SCAN single point with band energies, 4 runs (18 atoms, 48 k-points): from 22 s to 33 s (both of those: bands at 320 k-points) on 16 vCPUs (AMD EPYC), summing to 1.8 min.", "BoltzTraP2, band interpolation and Boltzmann transport (18 atoms, 4 bands, 488 irreducible k-points): 4 s on 4 vCPUs (AMD EPYC).", "Together these used 30 vCPU-minutes."]}}